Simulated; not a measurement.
{"material": "Fm-3m TaC(100) on Pm-3m ThRh₃(100)", "family": "joints between two conductors", "design": {"substrate": "ThRh3", "film": "TaC", "fit": 1}, "method": "One abrupt interface between two stoichiometric slabs in vacuum, at 0 K, with the film strained to the substrate. Indices are on the axes of each space group's standard setting. Each crystal was relaxed beforehand in r²SCAN+rVV10 in VASP. The learned potential PET-MAD ranked its faces and endings, and with D3 chose the arrangement, and but for magnetic metals and some other magnets set the film's thinning and inner displacements and each slab's far face, which DFT holds as they are. r²SCAN+rVV10 in our DFT code (PAW, 480 eV, dipole correction) relaxed up to 6 Å on each side of the interface, and the same atoms of each slab alone, for up to three pairs of endings. The values are those of the pair with the highest work of separation less the cost of its two cuts, which is the potential's less what the bare slabs gain in DFT. That pair's bare substrate is then looked up in a table, made once beforehand, of the slabs that this library's calculations relaxed for the same cut of that face. The lowest in the same cell and on the same k-mesh is taken, unless one on another mesh, or in a smaller cell that tiles this one, is clearly lower. Any with more paired anions is passed over. The table's slab is run as it stands, in this cell and on this k-mesh, and here it's 0.36 J/m² lower than the search's own. So the work of separation, the substrate's bare levels and the contact potential are that slab's. The bare film is the search's own, and may not be its lowest.", "check_against_measurements": {"summary": "The works were compared with published values for 30 pairs. The 6 pairs of solid elements, whose values rest on estimated surface energies, were 0.27 J/m² off (root mean square), but the 24 of a metal on a carbide, nitride or boride, mostly measured as liquid drops and then raised by 28% (the median by which the solid metals' calculated surface energies exceed their liquids' measured surface tensions), were 1.3 J/m² too high on average, and their differences hardly beat predicting none (1.15 against 1.26 J/m²). The work functions of 41 faces, nearly all of elements, were 0.31 eV off, and 0.11 eV too low on average. Works between other compounds, and the distance, are unchecked. About a fifth of the library was added after this comparison: most of its magnets, ordered alloys and semimetals, every crystal of over 24 atoms, and those with Pr, Nd or a noble gas.", "properties": {"work of separation": {"bar": "missed, with an error in a change of 1.18 J/m², against a bar of 0.45 and 1.44 for predicting no change", "least_change_taken_as_resolved": "1.45 J/m²"}, "contact potential": {"bar": "missed, with an error in a change of 0.41 eV, against a bar of 0.30 and 0.82 for predicting no change", "least_change_taken_as_resolved": "0.45 eV"}}}, "warnings": ["Nothing tests how far the two crystals would react in time, or whether this interface could be grown. Other faces, endings or oxygen contents can give very different values."], "caution": "Some of these results are doubtful; see the notes after them.", "substrate": {"formula": "ThRh3", "space_group": "Pm-3m", "lattice_lengths_A": [4.095, 4.095, 4.095], "face": "(100)", "cells_in_the_ending": 1, "outer_planes_before_relaxing": "Rh₂, ThRh at 2.0 Å", "on_the_relaxed_bare_face": "each element's outermost atom lies at a depth of 0.0 Å for Rh and 1.9 Å for Th", "bare_work_function_eV": 4.93}, "film": {"formula": "TaC", "space_group": "Fm-3m", "lattice_lengths_A": [4.455, 4.455, 4.455], "face": "(100)", "cells_in_the_ending": 1, "outer_planes_before_relaxing": "TaC, TaC at 2.2 Å", "on_the_relaxed_bare_face": "each element's outermost atom lies at a depth of 0.0 Å for C and 0.2 Å for Ta", "note": "The lattice lengths are the unstrained crystal's, and the bare levels the strained film's.", "bare_work_function_eV": 3.69}, "fit": "8 cells of TaC(100) on 5 of ThRh₃(100), with [010] along [012], in 83.8 Å² and 156 atoms; the film is strained by +2.8% and +2.8% in the plane and −0.6% along its normal", "values": {"work_of_separation_J_per_m2": 3.97, "shortest_distance_across_A": 2.04, "contact_potential_eV": -1.24}, "standard_errors": {}, "definitions": {"work_of_separation_J_per_m2": "The energy to part the interface into two relaxed slabs, with the film still strained.", "shortest_distance_across_A": "The shortest distance between an atom of the substrate and one of the film.", "contact_potential_eV": "The film's work function less the substrate's, on the bare faces that join."}, "search": ["the learned potential PET-MAD, with D3's dispersion, relaxed 32 placings of 2 pairs of endings, and has a work of separation of 4.23 J/m² for this one, against its own bare slabs", "ThRh₃ ends, before relaxing and in one cell of its face, in Rh₂, ThRh at 2.0 Å", "TaC ends, before relaxing and in one cell of its face, in TaC, TaC at 2.2 Å"], "other_endings": [], "bonding": "shortest distance across 2.04 Å (C–Rh, the film's atom first); contacts within 1.17 times their covalent radii and 0.7 Å of both atoms' shortest: C–Rh 9.5 per nm² at 2.04–2.10 Å, Ta–Rh 11.9 per nm² at 2.61–2.73 Å", "structure": {"cell_A": [[4.095, 8.19, 0.0], [-8.19, 4.095, 0.0], [0.0, 0.0, 38.4]], "symbols": "Th Rh Rh Rh Th Rh Rh Rh Th Rh Rh Rh Th Rh Rh Rh Th Rh Rh Rh Th Rh Rh Rh Th Rh Rh Rh Th Rh Rh Rh Th Rh Rh Rh Th Rh Rh Rh Th Rh Rh Rh Th Rh Rh Rh Th Rh Rh Rh Th Rh Rh Rh Th Rh Rh Rh Ta C Ta C Ta C Ta C Ta C Ta C Ta C Ta C Ta C Ta C Ta C Ta C Ta C Ta C Ta C Ta C Ta C Ta C Ta C Ta C Ta C Ta C Ta C Ta C Ta C Ta C Ta C Ta C Ta C Ta C Ta C Ta C Ta C Ta C Ta C Ta C Ta C Ta C Ta C Ta C Ta C Ta C Ta C Ta C Ta C Ta C Ta C Ta C", "substrate_atoms": 60, "positions_from_the_learned_potential_A": [[-4.09, 4.09, 7.49], [-2.04, 6.14, 7.67], [-4.09, 6.14, 9.54], [-2.05, 4.09, 9.54], [-4.1, 4.1, 11.59], [-2.05, 6.14, 11.61], [-4.1, 6.15, 13.65], [-2.04, 4.11, 13.63], [-4.07, 4.05, 15.61], [-1.97, 6.17, 15.7], [-4.1, 6.09, 17.45], [-1.98, 4.33, 17.87], [-4.09, 8.19, 7.49], [-2.04, 10.23, 7.67], [-4.09, 10.24, 9.54], [-2.05, 8.19, 9.54], [-4.1, 8.19, 11.59], [-2.05, 10.24, 11.61], [-4.09, 10.23, 13.63], [-2.04, 8.19, 13.63], [-4.11, 8.24, 15.64], [-2.04, 10.25, 15.75], [-4.03, 10.52, 17.85], [-2.29, 8.27, 17.86], [-8.19, 4.09, 7.49], [-6.14, 6.14, 7.67], [0.0, 2.05, 9.54], [-6.14, 4.09, 9.54], [4.09, 8.19, 11.59], [-6.14, 6.14, 11.61], [-0.01, 2.06, 13.62], [-6.15, 4.09, 13.62], [-8.14, 4.13, 15.62], [-6.22, 6.15, 15.69], [-0.24, 2.14, 17.88], [-5.92, 4.08, 17.85], [0.0, 4.09, 7.49], [2.05, 6.14, 7.67], [0.0, 6.14, 9.54], [-6.14, 8.19, 9.54], [-0.0, 4.1, 11.59], [2.05, 6.14, 11.61], [0.01, 6.14, 13.63], [-6.15, 8.18, 13.62], [0.01, 4.1, 15.67], [2.06, 6.06, 15.7], [0.19, 6.14, 17.87], [-6.18, 7.99, 17.88], [0.0, 8.19, 7.49], [-2.04, 2.04, 7.67], [-4.09, 2.05, 9.54], [2.05, 8.19, 9.54], [-0.0, 8.19, 11.59], [-2.05, 2.05, 11.61], [-4.1, 2.06, 13.63], [2.05, 8.19, 13.65], [-0.05, 8.18, 15.63], [-2.06, 2.12, 15.7], [-0.02, 10.05, 17.86], [2.04, 8.17, 17.44], [1.04, 6.29, 30.7], [2.06, 8.33, 30.91], [-1.02, 7.31, 28.59], [1.03, 6.28, 28.66], [1.03, 6.28, 26.43], [0.01, 4.24, 26.43], [-1.01, 7.3, 24.25], [1.03, 6.28, 24.21], [1.02, 6.27, 22.02], [-1.02, 7.31, 22.02], [-0.98, 7.32, 19.9], [1.02, 6.31, 19.8], [-1.01, 2.19, 30.7], [0.01, 4.24, 30.91], [-3.06, 3.21, 28.59], [-1.02, 2.19, 28.66], [-1.02, 2.19, 26.43], [2.05, 8.33, 26.43], [-3.06, 3.21, 24.25], [-1.02, 2.19, 24.21], [-1.02, 2.21, 22.0], [-3.07, 3.22, 22.02], [-3.13, 3.23, 19.89], [-1.0, 2.17, 19.81], [-6.13, 7.31, 30.7], [-5.11, 9.36, 30.91], [0.01, 4.24, 28.59], [-6.13, 7.31, 28.66], [-6.14, 7.31, 26.43], [-7.16, 5.26, 26.43], [0.0, 4.24, 24.23], [-6.14, 7.31, 24.21], [-6.15, 7.3, 22.01], [0.01, 4.23, 21.97], [0.0, 4.21, 19.78], [-6.11, 7.31, 19.83], [-3.06, 8.33, 30.7], [-2.04, 10.38, 30.91], [-5.11, 9.35, 28.59], [-3.06, 8.33, 28.66], [-3.06, 8.33, 26.43], [-4.09, 6.28, 26.43], [-5.12, 9.35, 24.24], [-3.06, 8.33, 24.21], [-3.05, 8.35, 22.02], [-5.12, 9.35, 22.02], [-5.15, 9.38, 19.89], [-3.05, 8.32, 19.81], [-4.08, 11.41, 30.7], [-7.15, 5.26, 30.91], [2.06, 8.33, 28.59], [-4.09, 11.4, 28.66], [-4.09, 11.4, 26.43], [-5.11, 9.35, 26.43], [2.07, 8.33, 24.25], [-4.09, 11.4, 24.21], [-4.07, 11.38, 22.01], [2.06, 8.33, 22.03], [2.08, 8.37, 19.9], [-4.11, 11.39, 19.78], [-5.11, 4.24, 30.7], [-4.08, 6.28, 30.91], [-7.16, 5.26, 28.59], [-5.11, 4.24, 28.66], [-5.11, 4.24, 26.43], [-2.04, 10.38, 26.43], [-7.16, 5.27, 24.24], [-5.11, 4.24, 24.21], [-5.13, 4.23, 22.02], [-7.16, 5.26, 22.02], [-7.12, 5.24, 19.89], [-5.12, 4.26, 19.79], [-2.04, 5.26, 30.7], [-1.01, 7.31, 30.91], [-4.09, 6.28, 28.59], [-2.04, 5.26, 28.66], [-2.04, 5.26, 26.43], [-3.06, 3.21, 26.43], [-4.08, 6.28, 24.25], [-2.04, 5.26, 24.2], [-2.02, 5.24, 22.0], [-4.08, 6.28, 22.03], [-4.05, 6.34, 19.9], [-2.06, 5.25, 19.78], [0.01, 9.36, 30.7], [-3.06, 3.21, 30.91], [-2.04, 10.38, 28.59], [0.01, 9.35, 28.66], [0.01, 9.35, 26.43], [-1.02, 7.31, 26.43], [-2.05, 10.38, 24.23], [0.01, 9.36, 24.21], [-0.0, 9.36, 22.02], [-2.04, 10.38, 21.98], [-2.05, 10.35, 19.79], [0.02, 9.36, 19.81]], "relaxed_positions_A": [[-4.09, 4.09, 7.49], [-2.04, 6.14, 7.67], [-4.09, 6.14, 9.54], [-2.05, 4.09, 9.54], [-4.1, 4.1, 11.59], [-2.05, 6.14, 11.61], [-4.1, 6.14, 13.6], [-2.04, 4.09, 13.65], [-3.94, 3.94, 15.75], [-2.14, 6.18, 15.43], [-4.08, 6.15, 17.35], [-1.59, 5.49, 17.93], [-4.09, 8.19, 7.49], [-2.04, 10.23, 7.67], [-4.09, 10.24, 9.54], [-2.05, 8.19, 9.54], [-4.1, 8.19, 11.59], [-2.05, 10.24, 11.61], [-4.04, 10.27, 13.62], [-2.07, 8.25, 13.62], [-4.25, 8.36, 15.75], [-2.04, 10.25, 15.79], [-4.04, 10.62, 17.86], [-2.41, 8.27, 17.87], [-8.19, 4.09, 7.49], [-6.14, 6.14, 7.67], [0.0, 2.05, 9.54], [-6.14, 4.09, 9.54], [4.09, 8.19, 11.59], [-6.14, 6.14, 11.61], [0.01, 2.06, 13.65], [-6.11, 4.04, 13.62], [-8.04, 4.25, 15.74], [-6.05, 6.11, 15.45], [-1.37, 2.52, 17.94], [-5.79, 4.08, 17.87], [0.0, 4.09, 7.49], [2.05, 6.14, 7.67], [0.0, 6.14, 9.54], [-6.14, 8.19, 9.54], [-0.0, 4.1, 11.59], [2.05, 6.14, 11.61], [-0.01, 6.14, 13.65], [-6.15, 8.2, 13.65], [0.0, 4.1, 15.82], [2.08, 6.24, 15.43], [1.36, 5.72, 17.93], [-6.58, 6.86, 17.94], [0.0, 8.19, 7.49], [-2.04, 2.04, 7.67], [-4.09, 2.05, 9.54], [2.05, 8.19, 9.54], [-0.0, 8.19, 11.59], [-2.05, 2.05, 11.61], [-4.15, 2.02, 13.62], [2.04, 8.19, 13.6], [-0.16, 8.04, 15.76], [-2.08, 1.96, 15.44], [-0.05, 9.9, 17.88], [2.05, 8.21, 17.35], [1.03, 6.2, 30.75], [2.05, 8.25, 30.96], [-1.02, 7.22, 28.64], [1.02, 6.2, 28.71], [1.02, 6.2, 26.48], [-0.0, 4.15, 26.48], [-1.05, 7.17, 24.25], [1.03, 6.2, 24.27], [0.99, 6.14, 22.07], [-1.01, 7.24, 22.05], [-0.98, 7.23, 19.92], [1.02, 6.21, 19.89], [-1.02, 2.11, 30.75], [0.0, 4.15, 30.96], [-3.07, 3.13, 28.64], [-1.02, 2.11, 28.71], [-1.03, 2.11, 26.48], [2.05, 8.25, 26.48], [-3.03, 3.19, 24.25], [-1.03, 2.1, 24.27], [-1.01, 2.17, 22.07], [-3.09, 3.14, 22.04], [-3.1, 3.19, 19.92], [-1.03, 2.11, 19.9], [-6.14, 7.23, 30.75], [-5.12, 9.27, 30.96], [-0.0, 4.15, 28.64], [-6.14, 7.22, 28.71], [-6.14, 7.22, 26.48], [-7.17, 5.18, 26.48], [-0.06, 4.18, 24.28], [-6.15, 7.22, 24.28], [-6.21, 7.25, 22.09], [0.0, 4.15, 22.05], [-0.0, 4.15, 19.87], [-6.15, 7.22, 19.9], [-3.07, 8.25, 30.75], [-2.04, 10.3, 30.96], [-5.12, 9.27, 28.64], [-3.07, 8.25, 28.71], [-3.07, 8.25, 26.48], [-4.1, 6.2, 26.48], [-5.08, 9.32, 24.25], [-3.07, 8.24, 24.27], [-3.02, 8.3, 22.07], [-5.12, 9.26, 22.05], [-5.12, 9.23, 19.93], [-3.09, 8.23, 19.85], [-4.09, 11.32, 30.75], [-7.16, 5.18, 30.96], [2.05, 8.25, 28.64], [-4.1, 11.32, 28.71], [-4.1, 11.32, 26.48], [-5.12, 9.27, 26.48], [2.09, 8.22, 24.23], [-4.1, 11.32, 24.27], [-4.05, 11.26, 22.07], [2.03, 8.25, 22.07], [2.04, 8.26, 19.96], [-4.12, 11.33, 19.84], [-5.12, 4.16, 30.75], [-4.09, 6.2, 30.96], [-7.17, 5.18, 28.64], [-5.12, 4.15, 28.71], [-5.12, 4.15, 26.48], [-2.05, 10.3, 26.48], [-7.2, 5.12, 24.25], [-5.12, 4.16, 24.27], [-5.19, 4.1, 22.07], [-7.18, 5.18, 22.05], [-7.22, 5.16, 19.93], [-5.13, 4.16, 19.85], [-2.04, 5.18, 30.75], [-1.02, 7.22, 30.96], [-4.1, 6.2, 28.64], [-2.05, 5.18, 28.71], [-2.05, 5.18, 26.48], [-3.07, 3.13, 26.48], [-4.04, 6.17, 24.23], [-2.05, 5.18, 24.27], [-2.0, 5.15, 22.06], [-4.11, 6.2, 22.07], [-4.1, 6.22, 19.96], [-2.06, 5.18, 19.89], [0.0, 9.28, 30.75], [-3.07, 3.13, 30.96], [-2.05, 10.29, 28.64], [-0.0, 9.27, 28.71], [-0.0, 9.27, 26.48], [-1.03, 7.22, 26.48], [-2.1, 10.32, 24.27], [0.0, 9.27, 24.27], [-0.05, 9.34, 22.09], [-2.05, 10.29, 22.04], [-2.06, 10.29, 19.89], [0.0, 9.27, 19.86]], "largest_force_eV_per_A": 0.063}, "notes_on_the_results": {"warnings": ["The joined cell has rearranged, moving an atom of Rh in ThRh₃ by 1.5 Å, and another search could end elsewhere.", "Alone, the slab of ThRh₃ has rearranged, moving an atom of Rh by 2.9 Å. Its bare levels are that slab's, and the work is measured against it.", "The method joins the film to the table's slab again only where under 0.5 J/m² of work is left, so this joined cell is the search's own, and may not be the lowest. A lower one would have a higher work, and could have another line-up and dipole.", "The comparison with measurements had each search's own bare slabs and joined cell, so it doesn't test a work that is found this way."]}, "run_times": ["structure search with the learned potential PET-MAD and D3 (156 atoms): 262 s on 16 vCPUs (AMD EPYC).", "r²SCAN+rVV10 relaxation of a slab in our DFT code, 3 runs (60 to 156 atoms): 43 to 802 s each on 16 vCPUs (AMD EPYC).", "r²SCAN+rVV10 single point of a slab in our DFT code, 3 runs (60 to 156 atoms): 47 to 377 s each on 16 vCPUs (AMD EPYC).", "r²SCAN+rVV10 single point of the table's slab in our DFT code (60 atoms): 75 s on 16 vCPUs (AMD EPYC)."]}